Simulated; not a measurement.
{"formula": "Ba2Ca3Pt4", "space_group": "P2_1/c", "property": "plasma frequency and Fermi velocity", "method": {"name": "r²SCAN", "program": "The DFT code and BoltzTraP2 26.3.1", "known_error": "In our tests on 28 metals, its plasma frequencies missed the measured ones by 13% in the median and were mostly too high, most of all in the magnets Fe and FeSn, at 1.7 and 2.6 times the measured."}, "notes": ["BoltzTraP2 interpolated the bands from 2510 irreducible k-points. The sums over the Fermi surface are at 300 K, without spin–orbit coupling. The plasma frequency is Drude's, unscreened. All electrons are taken to have one mean free path λ, which isn't calculated. Correlations that make electrons heavier are left out."], "structure": {"cell": {"a": 8.009, "b": 8.007, "c": 7.821, "beta": 108.81}, "sites": [["Ba", "4e", 0.3073, 0.1738, 0.4272], ["Ca", "2a", 0, 0, 0], ["Ca", "4e", 0.2502, 0.6745, 0.2503], ["Pt", "4e", 0.0002, 0.6226, 0.8761], ["Pt", "4e", 0.4128, 0.5375, 0.6238]], "relaxed_in": "r²SCAN", "starting_structure": "a calculated one from the Alexandria database"}, "values": {"plasma_frequency_eV": 1.94, "rms_fermi_velocity_1e5_m_per_s": 3.21, "resistivity_times_mean_free_path_1e-16_ohm_m2": 45.8, "lowest_plasma_frequency_eV": 1.79, "highest_plasma_frequency_eV": 2.16, "resistivity_times_mean_free_path_along_best_axis_1e-16_ohm_m2": 37.8, "resistivity_times_mean_free_path_along_worst_axis_1e-16_ohm_m2": 53.6}, "ground_state": {"method": "r²SCAN", "program": "dft", "energy_above_hull_meV_per_atom": 0, "magnetic_order": "none"}, "notes_on_the_results": {"notes": ["The plasma frequency is 2.16 eV at 8° from [101], 1.85 at 6° from [10−1] and 1.79 along b, with a root mean square of 1.94. On their own k-mesh, these sums have 0.37 states per eV and atom at the Fermi level.", "The resistivity times λ is 37.8 × 10⁻¹⁶ Ω m² at 20° from the normal to the ab plane, 48.9 at 20° from a and 53.6 along b, with a harmonic mean of 45.8."]}, "run_times": {"this_property": ["r²SCAN single point with band energies, 13 runs (18 atoms, 90 k-points): from 23 s (bands at 52 k-points) to 3.8 min (bands at 454 k-points) on 16 vCPUs, summing to 19 min.", "BoltzTraP2, band interpolation and Boltzmann transport, 5 runs (18 atoms, 5 bands): from 2 s (52 irreducible k-points) to 26 s (2,510 irreducible k-points) on 4 vCPUs, summing to 36 s.", "Together these used 5.1 vCPU-hours."]}}